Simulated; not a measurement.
{"formula": "CaCu6As2", "space_group": "P4/mmm", "property": "plasma frequency and Fermi velocity", "method": {"name": "r²SCAN", "program": "The DFT code and BoltzTraP2 26.3.1", "known_error": "In our tests on 28 metals, its plasma frequencies missed the measured ones by 13% in the median and were mostly too high, most of all in the magnets Fe and FeSn, at 1.7 and 2.6 times the measured."}, "notes": ["BoltzTraP2 interpolated the bands from 360 irreducible k-points. The sums over the Fermi surface are at 300 K, without spin–orbit coupling. The plasma frequency is Drude's, unscreened. All electrons are taken to have one mean free path λ, which isn't calculated. Correlations that make electrons heavier are left out."], "values": {"plasma_frequency_eV": 5.2, "rms_fermi_velocity_1e5_m_per_s": 7.17, "resistivity_times_mean_free_path_1e-16_ohm_m2": 14.1, "lowest_plasma_frequency_eV": 4.96, "highest_plasma_frequency_eV": 5.32, "resistivity_times_mean_free_path_along_best_axis_1e-16_ohm_m2": 13.6, "resistivity_times_mean_free_path_along_worst_axis_1e-16_ohm_m2": 15.2}, "structure": {"cell": {"a": 3.99, "c": 8.587}, "sites": [["Ca", "1a", 0, 0, 0], ["Cu", "1b", 0, 0, 0.5], ["Cu", "1d", 0.5, 0.5, 0.5], ["Cu", "4i", 0, 0.5, 0.3261], ["As", "2h", 0.5, 0.5, 0.1702]], "relaxed_in": "r²SCAN", "starting_structure": "a calculated one from the Alexandria database"}, "ground_state": {"method": "r²SCAN", "program": "dft", "energy_above_hull_meV_per_atom": 46, "magnetic_order": "none"}, "notes_on_the_results": {"notes": ["The plasma frequency is 5.32 eV in the ab plane and 4.96 along c, with a root mean square of 5.20. On their own k-mesh, these sums have 0.31 states per eV and atom at the Fermi level.", "The resistivity times λ is 13.6 × 10⁻¹⁶ Ω m² in the ab plane and 15.2 along c, with a harmonic mean of 14.1."]}, "run_times": {"this_property": ["r²SCAN single point with band energies, 2 runs (9 atoms, 300 k-points): 16 s (bands at 65 k-points) and 26 s (bands at 147 k-points) on 4 vCPUs.", "r²SCAN single point with band energies, 3 runs (9 atoms, 300 k-points): from 12 s (bands at 360 k-points) to 15 s (bands at 320 k-points) on 16 vCPUs (AMD EPYC), summing to 40 s.", "BoltzTraP2, band interpolation and Boltzmann transport, 3 runs (9 atoms, 6 bands): from 12 s (147 irreducible k-points) to 17 s (65 irreducible k-points) on 4 vCPUs (Intel Xeon), summing to 42 s.", "Together these used 16 vCPU-minutes."]}}